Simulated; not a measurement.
{"material": "bilayer Cd(OH)₂", "family": "bilayers of layered halides, oxides and other crystals", "design": {"layer": "Cd(OH)2"}, "joint": "bilayer Cd(OH)₂", "method": "Two layers in vacuum, at 0 K, with their atoms and lattice relaxed in r²SCAN+rVV10 (PAW, 500 eV, and 700 eV for the lattice). They are also pressed up to 1.2 Å closer and relaxed again, and the lower minimum is kept. Stiffnesses are those between the layers' centres of mass, with each plane of atoms free to move as a whole, and that for shear is the mean of two directions. The parted layers keep the joint's lattice. Where a crystal has two unlike gaps that alternate, only one is calculated. Band gaps are found on a k-mesh, where any spin–orbit shift is r²SCAN's, and any shift to HSE06 is interpolated from a mesh that may be coarser. Energies and forces have no spin–orbit coupling or dipole correction. No other stacking, magnetic order or charge-density wave is sought.", "check_against_measurements": {"summary": "The gap was compared with those of 43 bulk crystals (Crystallography Open Database), 36 of them with halogens outermost. On the 40 that gave a value it was 0.02 Å too wide on average, and 0.11 Å off in a change between two of them, against 1.0 Å for predicting none. Only three had gaps under 2 Å, which came out about 0.16 Å too narrow, and without them the error is 0.09 Å against 0.46. All but one had at most 8 atoms in a layer's cell, as only half of the list does. The comparison leaves out hydroxides, which are unchecked, and five layers with pnictogens outermost that had been compared earlier, one of which was 1.1 Å wider than its bulk crystal. The stiffnesses were compared with 13 crystals' each, nearly all from a bulk crystal's elastic constants or vibrations, which needn't be a bilayer's. A change in the shear stiffness was off by a factor of 2.3, against 2.7 for predicting none, and one in the normal stiffness by a factor of 2.6, which is no better than predicting none. Without that same pnictogen the factors are 1.5 and 1.9. The work of separation is unchecked.", "properties": {"gap between the layers": {"bar": "met", "least_change_taken_as_resolved": "0.35 Å"}}, "failed": {"normal stiffness": "an error in a change of 0.96 in the logarithm, against a bar of 0.25 and 0.88 for predicting no change"}}, "start": "The layers began as they lie in a library's structure of the crystal, in space group 164, which a learned potential had relaxed. Their gap began at 0.57 Å. Once relaxed, they were pressed 1.2 Å closer and relaxed again, which led to the same energy, within 0.002 J/m².", "spins": "The calculation has no spin polarisation.", "k_mesh": [18, 18], "values": {"normal_stiffness_GPa_per_nm": 134.9, "breathing_mode_per_cm": 57.5, "breathing_mode_share_of_rigid_motion": 1.0, "shear_stiffness_GPa_per_nm": 47.6, "shear_modes_per_cm": [34.1, 34.1], "gap_between_outermost_nuclei_angstrom": 0.441, "nearest_atoms": "H–H", "nearest_distance_angstrom": 2.07, "work_of_separation_J_per_m2": 0.565, "rigid_pull_angstrom_and_J_per_m2": [[-0.361, 0.1445], [-0.181, 0.0304], [-0.001, 0.0], [0.179, 0.0207], [0.359, 0.069], [0.539, 0.1291], [0.719, 0.1911], [0.899, 0.2495], [1.079, 0.3016]], "one_layer_as_it_lies_in_the_joint": {"method": "HSE06 plus r²SCAN's spin–orbit shift", "band_gap_eV": 3.86}, "bilayer": {"method": "HSE06 plus r²SCAN's spin–orbit shift", "band_gap_eV": 3.72}}, "structure_before_relaxing": {"lattice_angstrom": [[3.591, 0.0, 0.0], [-1.7955, 3.1099, 0.0], [0.0, 0.0, 25.92]], "symbols": ["Cd", "O", "O", "H", "H", "Cd", "O", "O", "H", "H"], "positions_angstrom": [[0.0, 0.0, 10.598], [0.0, 2.073, 11.7], [1.796, 1.037, 9.496], [0.0, 2.073, 12.674], [1.796, 1.037, 8.522], [0.0, 0.0, 15.322], [0.0, 2.073, 16.424], [1.796, 1.037, 14.22], [0.0, 2.073, 17.398], [1.796, 1.037, 13.246]], "layer": [0, 0, 0, 0, 0, 1, 1, 1, 1, 1]}, "structure": {"lattice_angstrom": [[3.4989, 0.0, 0.0], [-1.7494, 3.0301, 0.0], [0.0, 0.0, 25.92]], "symbols": ["Cd", "O", "O", "H", "H", "Cd", "O", "O", "H", "H"], "positions_angstrom": [[0.0, 0.0, 10.668], [0.0, 2.02, 11.775], [1.749, 1.01, 9.566], [0.0, 2.02, 12.74], [1.749, 1.01, 8.606], [0.0, 0.0, 15.253], [0.0, 2.02, 16.355], [1.749, 1.01, 14.146], [0.0, 2.02, 17.315], [1.749, 1.01, 13.181]], "layer": [0, 0, 0, 0, 0, 1, 1, 1, 1, 1]}, "run_times": ["r²SCAN+rVV10 relaxation of the lattice in the DFT code, 2 runs (10 atoms): 31 to 42 s each on 16 vCPUs (AMD EPYC).", "r²SCAN+rVV10 relaxation (10 atoms): 5 s on 16 vCPUs (AMD EPYC).", "r²SCAN+rVV10 relaxation, 2 runs (5 atoms): 28 to 29 s each on 4 vCPUs (Intel Xeon).", "r²SCAN+rVV10 single points, 6 runs (10 atoms): 40 to 238 s each on 16 vCPUs (AMD EPYC).", "r²SCAN+rVV10 band edges, 4 runs (5 to 10 atoms): 2 to 6 s each on 16 vCPUs (AMD EPYC).", "r²SCAN spin–orbit band edges, 2 runs (5 to 10 atoms): 9 to 17 s each on 16 vCPUs (AMD EPYC).", "HSE06 band edges, 2 runs (5 to 10 atoms): 8 to 28 s each on 16 vCPUs (AMD EPYC, Intel Xeon)."]}